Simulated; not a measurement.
{"formula": "TiPd9Sb2", "space_group": "P4/mmm", "property": "optical response and colour of a metal", "method": {"name": "r²SCAN", "program": "dft", "known_error": "In our tests on 21 metals, its reflectance near 633 nm missed the measured one by 4 percentage points in the median, but by 19 to 28 in copper, TiN and AuAl₂, and in an earlier test by 38 in VN."}, "notes": ["The spectrum is that of independent particles, without local fields or spin–orbit coupling. The free electrons' damping isn't calculated, but taken as 0.1 eV. The transitions between bands are smeared by 0.1 eV, and their lifetimes, which would smooth peaks and dips, are left out.", "A reflectance is a flat surface's at normal incidence, and the colour is that of its mirror reflection in daylight. They and ε are means over polarisations. The film is free-standing and has that mean ε, and the sunlight is AM1.5G. The sphere is far smaller than the wavelength, and a value for a range is a mean over photon energy.", "The lowest plasmon is taken as the first energy at which ε₁ rises through zero with an ε₂ under 2, or under 5 if that zero is sharp."], "structure": {"cell": {"a": 3.979, "c": 11.937}, "sites": [["Ti", "1a", 0, 0, 0], ["Pd", "1c", 0.5, 0.5, 0], ["Pd", "2e", 0, 0.5, 0.5], ["Pd", "2h", 0.5, 0.5, 0.3294], ["Pd", "4i", 0, 0.5, 0.1569], ["Sb", "2g", 0, 0, 0.331]], "relaxed_in": "r²SCAN", "starting_structure": "a calculated one from the Alexandria database"}, "values": {"unscreened_plasma_energy_of_free_electrons_eV": 3.1, "least_unscreened_plasma_energy_over_polarisations_eV": 2.36, "polarisation_of_plasmon_and_onset": "across c", "lowest_plasmon_eV": null, "interband_onset_eV": null, "reflectance_percent": {"450 nm": 59, "550 nm": 62, "633 nm": 62, "650 nm": 61}, "permittivity_at_633_nm": {"ε1": -0.88, "ε2": 34}, "interband_ε2": {"0.5 eV": 51, "0.75 eV": 51, "1 eV": 45, "1.25 eV": 35, "1.5 eV": 36, "2 eV": 34, "3 eV": 17, "5 eV": 7.2}, "plasmonic_quality_−ε1/ε2_at_633_nm": 0.03, "colour_CIELAB": {"L*": 83, "a*": 0, "b*": 3, "C*": 3}, "sunlight_absorbed_by_an_opaque_piece_percent": 38, "daylight_through_a_10_nm_film_percent": 16, "width_of_hyperbolic_range_eV": 0.0, "absorption_of_a_small_sphere_in_water_um2_per_um3": {"400 to 700 nm": 12, "700 to 1350 nm": 3.7}, "mean_interband_ε2_from_800_to_2500_nm": 44}, "ground_state": {"method": "r²SCAN", "program": "dft", "energy_above_hull_meV_per_atom": 49, "magnetic_order": "none"}, "notes_on_the_results": {"notes": ["The free electrons' plasma energy is 3.10 eV (3.4 across c and 2.4 along c). The plasmon is given for light polarised across c, where the crystal conducts best. That polarisation's ε₁ first rises through zero at 0.53 eV, but with an ε₂ of 55 that is too damped to count as a plasmon. That polarisation has no plasmon up to 24 eV.", "For light polarised across c, the ε₂ of the transitions between bands is already over 1 at 0.3 eV, the lowest energy that is looked at, so no onset is given.", "At 633 nm, by axis, ε is −3.5 + 35i across c and 4.3 + 33i along c. Depending on the polarisation, it reflects 64% across c and 60% along c, a contrast of 4 points.", "The absorption of a small sphere of it in water has no strong, clear peak between 0.5 and 5 eV, but rises to 67 μm² per μm³ by 5 eV. The sphere's plasmon needs ε₁ near −3.5 and a small ε₂.", "From 1.01 eV to 1.43 eV, ε₁ is negative for one polarisation and positive for another, and that is the widest of several such stretches. But to count as hyperbolic it has to be larger in size than ε₂ in both, and no such range is 0.05 eV wide. Within that stretch it comes nearest at 1.20 eV, where ε is 12 + 34i across c and −6.6 + 42i along c."]}, "run_times": {"this_property": ["r²SCAN single point with independent-particle optics (12 atoms, 324 k-points, 162-point k-mesh for the optics, 212 bands, k·p interpolation between the k-points): 2.9 min on 4 vCPUs (Intel Xeon)."]}}